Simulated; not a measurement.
{"formula": "Li2Mg2RuPdSn2", "space_group": "P-4m2", "property": "Mössbauer parameters", "of": {"nucleus": "99Ru"}, "method": {"name": "r²SCAN", "program": "dft", "known_error": "In our tests its isomer shifts missed 11 measured ones by 0.06 mm/s on average, of a range of 1.9."}, "notes": ["The parameters are for atoms at rest. Velocities are for the γ ray of 89.4 keV. The coupling is eQVzz, for the excited level's tabulated quadrupole moment Q of +231 mb (Stone, IAEA, INDC(NDS)-0833, 2021).", "The isomer shift is against Ru metal, from the density at the nucleus by a straight line that is fitted to the measured shifts of 11 sites. Four of those are complex ions, which we calculated in salts of our own choice. We haven't compared this nucleus's calculated couplings with measured ones.", "Spin–orbit coupling is left out, which can move the gradients at and beside Sn. In our tests it moved some heavy elements' by next to nothing, and Bi's in Bi₂Se₃ by over half."], "values": {"sites": {"Ru": {"isomer_shift_mm_per_s": -0.48, "quadrupole_coupling_mm_per_s": -0.05, "Vzz_1e21_V_per_m2": -0.66, "asymmetry": 0, "Vzz_axis": "along c"}}}, "structure": {"cell": {"a": 4.535, "c": 6.435}, "sites": [["Li", "1a", 0, 0, 0], ["Li", "1c", 0.5, 0.5, 0.5], ["Mg", "2g", 0, 0.5, 0.2501], ["Ru", "1b", 0.5, 0.5, 0], ["Pd", "1d", 0, 0, 0.5], ["Sn", "2g", 0, 0.5, 0.7615]], "relaxed_in": "r²SCAN", "starting_structure": "a calculated one from the Open Quantum Materials Database"}, "ground_state": {"method": "r²SCAN", "program": "dft", "energy_above_hull_meV_per_atom": 12, "magnetic_order": "none"}, "notes_on_the_results": {"notes": ["By Löwdin's projections, Ru's d orbitals hold 7.92 electrons, and dxy + dx²−y² − (dxz + dyz)/2 − dz² is −0.02, with z along the axis of Vzz. These counts move charge from anions to cations, so they compare only between sites with like neighbours, and to about 0.03 electron. A positive imbalance makes Vzz more positive, but uneven p orbitals, which aren't counted, often outweigh it."]}, "run_times": {"this_property": ["r²SCAN single point with electric field gradients (8 atoms, 2,916 k-points): 37 s on 16 vCPUs (Intel Xeon).", "r²SCAN single point with electric field gradients (8 atoms, 1,372 k-points): 50 s on 4 vCPUs (Intel Xeon).", "r²SCAN single point (8 atoms, 640 k-points): 39 s on 4 vCPUs (Intel Xeon).", "Together these used 16 vCPU-minutes."]}}